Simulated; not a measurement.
{"formula": "Zn2TeS", "space_group": "P-4m2", "property": "refractive index and optical absorption", "method": {"name": "r²SCAN by independent particles, moved to HSE06's gap, without excitons, local fields, phonons or spin–orbit coupling", "program": "dft", "known_error": "In our tests on 54 crystals with direct gaps over 1.2 eV, it missed the refractive index measured below the gap by 3% on average, while Abbe numbers were about a quarter too high, and absorption near the edge was often only half the measured."}, "notes": ["If p, d or f levels of Te form a band edge, spin–orbit coupling mixes them, which can shrink the spread between polarisations.", "The onsets share the error of HSE06's gap. In our tests on 150 semiconductors to which it gave 1 to 4 eV, HSE06 missed the measured gap by 0.3 eV on average, and was up to about 1 eV too narrow in ionic ones.", "The remaining notes are on the crystal's structure and ground state.", "The gap in r²SCAN is typically 20 to 30% too narrow, by our tests.", "With spin–orbit coupling a gap in r²SCAN is usually too narrow, so it needn't be nearer the real one than the gap without."], "caution": "Some of these results are doubtful; see the notes after them.", "values": {"refractive_index_at_long_wavelengths": 2.54, "electronic_permittivity": 6.44, "refractive_index_at_589_nm": 2.76, "refractive_index_at_589_nm_by_polarisation": {"across c": 2.74, "along c": 2.79}, "birefringence_at_long_wavelengths": 0.019, "birefringence_at_589_nm": 0.05, "abbe_number": null, "onset_of_direct_absorption_at_1_per_μm_eV": 2.02, "onset_above_band_gap_eV": 0.11, "onset_of_direct_absorption_at_10_per_μm_eV": 3.65, "direct_absorption_at_589_nm_per_μm": 1.3, "efficiency_of_an_ideal_solar_cell_0.5_μm_thick_by_direct_absorption_percent": 20.5}, "structure": {"cell": {"a": 4.081, "c": 5.728}, "sites": [["Zn", "2g", 0, 0.5, 0.2813], ["Te", "1a", 0, 0, 0], ["S", "1c", 0.5, 0.5, 0.5]], "relaxed_in": "r²SCAN", "starting_structure": "a calculated one from the Open Quantum Materials Database"}, "ground_state": {"method": "r²SCAN", "program": "dft", "energy_above_hull_meV_per_atom": 68, "magnetic_order": "none"}, "notes_on_the_results": {"notes": ["Every transition is moved up by 0.49 eV, which makes the least direct gap 1.91 eV, as in HSE06. That is also its band gap.", "The transition across r²SCAN's least direct gap, at Γ, is allowed: its Kane energy 2|p|²/m is 3.38 eV, as a mean over polarisations (5.1 across c and 0.00 along c). That is summed over the 2 transitions within about 0.03 eV of the lowest.", "Some polarisation reaches 1 per μm at 1.96 eV, and at 2.26 eV all of them do, a spread of 0.30 eV. By axis, it is first reached at 1.96 eV across c and 2.26 eV along c.", "Up to 9 eV, the mean ε₂, smoothed, has a peak of 15 at 5.8 eV.", "Light of 589 nm lies above the direct gap, so the index there is the real part of a complex one, which we haven't tested and which can change fast with the wavelength. The mean index rises by 0.0775 from 656 to 486 nm, for an Abbe number of 22.7, which doesn't count, since the crystal absorbs at or near those wavelengths.", "Sunlight (AM1.5G) offers 16.7 mA/cm² above the band gap of 1.91 eV, of which a film 500 nm thick on a mirror, with no reflection at its front, absorbs 13.9. With only the radiative loss of a perfect absorber with that gap, a film's efficiency would be 20.5%.", "Spin–orbit coupling, which is left out, narrows the least direct gap by 0.25 eV, and may move the onsets by as much. The absorption at 589 nm could then be much stronger."]}, "run_times": {"this_property": ["HSE06 single point with band energies (4 atoms, 245 k-points, bands at 4 k-points): 19 s on 16 vCPUs (AMD EPYC).", "r²SCAN single point with independent-particle optics, 2 runs (4 atoms, 245 k-points): 6 s (1 k-point for the optics, 7 empty bands) and 20 s (19 empty bands) on 4 vCPUs (AMD EPYC).", "Together these used 6.8 vCPU-minutes."]}}